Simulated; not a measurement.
{"formula": "InSnS2", "space_group": "P-1", "property": "effective masses", "method": {"name": "r²SCAN+rVV10 without spin–orbit coupling or phonons, as the bare bands' conductivity masses, averaged over each edge's carriers at 300 K", "program": "The DFT code and BoltzTraP2 26.3.1", "known_error": "In our tests against HSE06 with spin–orbit coupling, r²SCAN's mean masses were 8% off for the electrons of 12 semiconductors and 13% off for the holes of nine, which were mostly too light."}, "notes": ["A carrier's mass is the harmonic mean over directions.", "The distance to the next band is the least at one k-point, among the states within 0.1 eV of the edge.", "Spin–orbit coupling on its heavy atoms can change the masses markedly.", "Coordinates of k are in the reciprocal axes of the conventional cell."], "caution": "The crystal's structure or ground state is in some doubt; see the notes after the results.", "structure": {"cell": {"a": 7.125, "b": 9.137, "c": 14.756, "alpha": 72.52, "beta": 70.9, "gamma": 65.81}, "sites": [["In", "2i", -0.0049, 0.3183, 0.3744], ["In", "2i", 0.298, 0.549, 0.1181], ["In", "2i", 0.4153, 0.9566, 0.1148], ["In", "2i", 0.4158, 0.2215, 0.3841], ["Sn", "2i", 0.039, 0.1067, 0.6236], ["Sn", "2i", 0.2513, 0.9244, 0.8804], ["Sn", "2i", 0.1117, 0.6355, 0.8761], ["Sn", "2i", 0.462, 0.6776, 0.3862], ["S", "2i", 0.1174, 0.1028, 0.2503], ["S", "2i", 0.0684, 0.4599, 0.7804], ["S", "2i", 0.1334, 0.8621, 0.0949], ["S", "2i", 0.2693, 0.8451, 0.5398], ["S", "2i", 0.2546, 0.4738, 0.5143], ["S", "2i", 0.3491, 0.3744, 0.0042], ["S", "2i", 0.5093, 0.4411, 0.244], ["S", "2i", 0.3584, 0.0449, 0.6856]], "relaxed_in": "r²SCAN+rVV10", "starting_structure": "a calculated one from the Alexandria database"}, "values": {"electron_mass_mₑ": 0.77, "electron_masses_by_direction_mₑ": {"at 18° from [111]": 0.33, "at 23° from the normal to the ac plane": 2.1, "at 21° from [10−1]": 2.4}, "electron_density_of_states_mass_mₑ": 1.7, "effective_density_of_conduction_states_at_300_K_per_cm3": 5.6e+19, "conduction_bottom_at": "near k = (0.39, 0.11, 0.03)", "distance_to_the_next_conduction_band_eV": 0.1, "hole_mass_mₑ": 0.69, "hole_masses_by_direction_mₑ": {"at 17° from [110]": 0.37, "at 7° from [1−10]": 0.73, "at 7° from the normal to the ab plane": 3.7}, "hole_density_of_states_mass_mₑ": 1.5, "effective_density_of_valence_states_at_300_K_per_cm3": 4.5e+19, "valence_top_at": "near k = (0.19, 0.35, −0.09)", "distance_to_the_next_valence_band_eV": 0.42}, "ground_state": {"method": "r²SCAN+rVV10", "program": "dft", "energy_above_hull_meV_per_atom": 122, "magnetic_order": "none"}, "notes_on_the_results": {"notes": ["The remaining notes are on the crystal's structure and ground state.", "The crystal's relaxation moved far from the starting structure.", "At its size, the gap in r²SCAN+rVV10 is typically 20 to 40% too narrow, by our tests, and can be under half the real one."]}, "run_times": {"this_property": ["r²SCAN+rVV10 single point with band energies, 7 runs (32 atoms, 32 k-points): from 10 s (bands at 2 k-points) to 2.6 min (bands at 320 k-points) on 16 vCPUs, summing to 9.6 min.", "BoltzTraP2, band interpolation and Boltzmann transport (32 atoms, 5 bands, 683 irreducible k-points): 30 s on 4 vCPUs (AMD EPYC).", "Together these used 2.6 vCPU-hours."]}}